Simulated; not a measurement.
{"formula": "Ca2InMoO6", "space_group": "C2/m", "property": "effective masses", "method": {"name": "r²SCAN+U without spin–orbit coupling or phonons, as the bare bands' conductivity masses, averaged over each edge's carriers at 300 K", "program": "The DFT code and BoltzTraP2 26.3.1"}, "notes": ["A carrier's mass is the harmonic mean over directions.", "The distance to the next band is the least at one k-point, among the states within 0.1 eV of the edge.", "The masses are averaged over magnetic domains.", "Spin–orbit coupling on its heavy atoms can change the masses markedly.", "The moments are held in their order, which a real crystal may have lost at 300 K. Another order, even of nearly the same energy, can halve or double a heavy mass.", "Values are capped at 50 mₑ. A heavier mass is only rough, and the interpolation's noise can make it far too light.", "These masses can depend strongly on the U, and with the same U two codes differed by a quarter in one of our tests. Real carriers in such a crystal may hop as small polarons, which are left out.", "The remaining notes are on the crystal's structure and ground state.", "The gap in r²SCAN+U may be too narrow, but a U on Mo or W can also open a gap in a crystal that is really a metal.", "r²SCAN+U can choose the wrong magnetic order, or give one to a crystal that really has none.", "A U can give moments to a compound with one d electron that really has none, as it does the metal SrVO₃, and VO₂, whose ions really pair."], "caution": "Some of these results are doubtful; see the notes after them.", "values": {"electron_mass_mₑ": 1.1, "electron_masses_by_direction_mₑ": {"normal to the ab plane": 0.98, "along b": 1.1, "along a": 1.2}, "electron_density_of_states_mass_mₑ": 1.0, "effective_density_of_conduction_states_at_300_K_per_cm3": 2.5e+19, "distance_to_the_next_conduction_band_of_its_spin_eV": 0.29, "hole_mass_mₑ": 11, "hole_masses_by_direction_mₑ": {"along b": 5.1, "at 14° from [10−1]": 17, "at 21° from [101]": "over 50"}, "hole_density_of_states_mass_mₑ": 17, "effective_density_of_valence_states_at_300_K_per_cm3": 1.7e+21, "distance_to_the_next_valence_band_of_its_spin_eV": 1.55}, "structure": {"cell": {"a": 9.661, "b": 5.677, "c": 5.614, "beta": 125.44}, "sites": [["Ca", "4i", 0.2495, 0, 0.7205], ["In", "2a", 0, 0, 0], ["Mo", "2d", 0, 0.5, 0.5], ["O", "4i", 0.2707, 0, 0.1596], ["O", "8j", 0.0644, 0.2566, 0.3218]], "relaxed_in": "r²SCAN+U (U = 2.7 eV on Mo)", "starting_structure": "a calculated one from the Alexandria database"}, "ground_state": {"method": "r²SCAN+U", "program": "dft", "energy_above_hull_meV_per_atom": 51, "magnetic_order": "antiferromagnetic"}, "notes_on_the_results": {"notes": ["Holes: 5.13 mₑ along b, 17.3 at 14° from [10−1] and 68 at 21° from [101], with a harmonic mean of 11.2. Their density-of-states mass, with all bands and valleys, is 16.7 mₑ. At the edge's own wavevector, the next band of its spin lies 1.87 eV lower. Among the states within 0.1 eV of the edge, that vertical distance falls to about 1.55 eV.", "The magnetic cell is twice as large as the crystal's primitive cell. That folds the bands, so the next band can be the same one, brought from another wavevector."], "on_the_method": {"known_error": "We have no test on magnets or on bands as narrow as its holes', whose masses depend strongly on the functional and the U, and whose real carriers often hop as small polarons."}}, "run_times": {"this_property": ["r²SCAN+U single point with band energies, 6 runs (20 atoms, 196 k-points, spin-polarised): from 22 s (bands at 1 k-point) to 81 s (bands at 320 k-points) on 16 vCPUs (AMD EPYC), summing to 4.8 min.", "BoltzTraP2, band interpolation and Boltzmann transport (20 atoms, 6 bands, 573 irreducible k-points): 11 s on 4 vCPUs (AMD EPYC).", "Together these used 77 vCPU-minutes."]}}